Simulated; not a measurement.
{"formula": "C14H18Cl4MoN2", "space_group": "C2/m", "property": "band gap and magnetic moments under pressure", "method": {"name": "r²SCAN+rVV10, from cells of slightly less and more volume with the shape and atoms relaxed, at 0 K", "program": "dft", "known_error": "In our tests of r²SCAN on nine mostly stiff crystals without moments, the gap's dE/d ln V was on average 1.0 eV from the measured one and its dE/dP 7 meV per GPa, though a soft crystal's error per GPa can be many times that, and those tests say nothing of a magnet's slopes."}, "notes": ["Its molecules, chains or layers are only weakly bound to one another, so the modulus, and any slope per GPa, is rough.", "The remaining notes are on the crystal's structure and ground state.", "Without a U, the gap in r²SCAN+rVV10 of a compound with moments on an open d shell can be several times too narrow.", "r²SCAN+rVV10 can choose the wrong magnetic order, or give one to a crystal that really has none."], "caution": "Some of these results are doubtful; see the notes after them.", "values": {"gap_slope_with_pressure_meV_per_GPa": -66.9, "gap_slope_with_log_volume_eV": 0.86, "least_direct_gap_slope_with_log_volume_eV": 0.67, "log_moment_slope_with_log_volume": 0.01, "hydrostatic_bulk_modulus_GPa": 12.9}, "structure": {"cell": {"a": 16.191, "b": 7.256, "c": 7.031, "beta": 98.05}, "sites": [["N", "4i", 0.1202, 0, 0.1864], ["H", "4i", 0.0645, 0, 0.4338], ["H", "4i", 0.1884, 0, 0.9595], ["H", "4i", 0.1949, 0, 0.6542], ["H", "4i", 0.3258, 0, 0.1627], ["H", "4i", 0.4145, 0, 0.8509], ["H", "8j", 0.1081, 0.3808, 0.4827], ["H", "8j", 0.1805, 0.3779, 0.1864], ["Mo", "2a", 0, 0, 0], ["C", "4i", 0.1235, 0, 0.3783], ["C", "4i", 0.1931, 0, 0.1144], ["C", "4i", 0.1978, 0, 0.5016], ["C", "4i", 0.2694, 0, 0.2291], ["C", "4i", 0.2737, 0, 0.4295], ["C", "4i", 0.3519, 0, 0.7704], ["C", "4i", 0.3562, 0, 0.5561], ["Cl", "8j", 0.0482, 0.2283, 0.8053]], "relaxed_in": "r²SCAN+rVV10", "starting_structure": "a measured one from the Crystallography Open Database"}, "ground_state": {"method": "r²SCAN+rVV10", "program": "dft", "energy_above_hull_meV_per_atom": 139, "band_gap_eV": 0.62, "magnetic_order": "ferromagnetic", "kind_of_order_is_decided_in_this_method": false}, "notes_on_the_results": {"notes": ["With 2% less and more volume (steps of 0.02 in ln V), and the shape and atoms relaxed, in the same magnetic order, the pressure changes by +0.28 and −0.24 GPa, which is a bulk modulus of 12.9 GPa. Each 1% of volume changes a by 0.11%, b by 0.56% and c by 0.34%, and the angles too.", "The r²SCAN+rVV10 gap changes by −18 meV when squeezed and by +17 meV when stretched, so dE/d ln V is 0.86 eV and dE/dP is −66.9 meV per GPa.", "The least direct gap changes by −14 meV when squeezed and by +13 meV when stretched, so its dE/d ln V is 0.67 eV and its dE/dP is −52.2 meV per GPa.", "The integral of the spin density's size, which is 0.06 μB per atom, changes by −0.02% when squeezed and by +0.02% when stretched, so d ln m/d ln V is 0.01. The net moment doesn't change.", "A slope of under 1 eV in the volume is within the method's error, so even its sign is unsure.", "The remaining notes are on the crystal's structure and ground state.", "Its volume ends 7% smaller than in the measured structure from which it began. The calculation leaves out thermal and zero-point expansion.", "The magnetic order is undecided, since the lowest states are too close to rank with confidence. The spins lie 7.0 Å or more apart and hardly couple, so they would be paramagnetic at all but the lowest temperatures.", "The gap depends on the order: in r²SCAN+rVV10 and on the same k-points, another state, with opposed spins and no net moment, has a gap that is 0.06 eV wider."]}, "run_times": {"this_property": ["r²SCAN+rVV10 relaxation in a fixed cell, 9 runs (39 atoms, 120 k-points, spin-polarised): from 35 s (1 step) to 98 s (6 steps) on 16 vCPUs (Intel Xeon), summing to 9.4 min.", "r²SCAN+rVV10 single point with band energies, 3 runs (39 atoms, 120 k-points, spin-polarised): from 31 s (bands at 33 k-points) to 60 s (bands at 32 k-points) on 16 vCPUs (Intel Xeon), summing to 2.1 min.", "Together these used 3.1 vCPU-hours."]}}